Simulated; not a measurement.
{"formula": "C8H8CuN14O4", "space_group": "P2_1/c", "property": "band gap", "method": {"name": "HSE06, without phonons or spin–orbit coupling", "program": "dft", "known_error": "In our tests on nine magnetic oxides of copper, HSE06's gap was always wider than the measured one, by 1.4 eV on average."}, "notes": ["Excitations within a partly filled d shell can absorb light far below this gap.", "Coordinates of k are in the reciprocal axes of the conventional cell.", "The remaining notes are on the crystal's structure and ground state.", "r²SCAN binds monovalent Cu in oxides too weakly against divalent Cu and the metal, by about 0.1 eV for each Cu atom in our test against measurement. So it makes Cu₂O unstable against CuO and Cu, though the real one is stable.", "r²SCAN+rVV10 can choose the wrong magnetic order, or give one to a crystal that really has none."], "caution": "The crystal's structure or ground state is in some doubt; see the notes after the results.", "structure": {"cell": {"a": 6.098, "b": 13.949, "c": 8.56, "beta": 102.18}, "sites": [["Cu", "2a", 0, 0, 0], ["C", "4e", 0.0596, 0.2003, 0.9999], ["C", "4e", 0.1208, 0.6852, 0.4175], ["C", "4e", 0.238, 0.51, 0.8965], ["C", "4e", 0.3489, 0.5942, 0.3319], ["O", "4e", 0.2337, 0.0287, 0.2681], ["O", "4e", 0.2401, 0.0361, 0.5305], ["N", "4e", 0.1321, 0.1207, 0.9387], ["N", "4e", 0.172, 0.224, 0.4656], ["N", "4e", 0.1887, 0.5921, 0.4145], ["N", "4e", 0.2317, 0.7442, 0.3423], ["N", "4e", 0.2915, 0.1476, 0.864], ["N", "4e", 0.3145, 0.2403, 0.8799], ["N", "4e", 0.3753, 0.6846, 0.2886], ["H", "4e", 0.2164, 0.1074, 0.5089], ["H", "4e", 0.2426, 0.5882, 0.9115], ["H", "4e", 0.444, 0.5341, 0.3031], ["H", "4e", 0.4902, 0.7106, 0.2239]], "relaxed_in": "r²SCAN+rVV10", "starting_structure": "a measured one from the Crystallography Open Database"}, "values": {"band_gap_eV": 4.4, "gap_type": "direct", "valence_top_at": "Γ", "conduction_bottom_at": "Γ", "least_direct_gap_eV": 4.4, "sizes_of_the_largest_moments_within_atomic_spheres_μB": {"Cu": 0.74}}, "ground_state": {"method": "r²SCAN+rVV10", "program": "dft", "energy_above_hull_meV_per_atom": 261, "band_gap_eV": 2.02, "magnetic_order": "antiferromagnetic", "kind_of_order_is_decided_in_this_method": false}, "notes_on_the_results": {"notes": ["The conduction bands are as low at the zone-boundary point k = (0.5, 0, −0.5), to within 0.01 eV.", "The remaining notes are on the crystal's structure and ground state.", "Its volume ends 6% smaller than in the measured structure from which it began. The calculation leaves out thermal and zero-point expansion.", "The magnetic order is undecided, since the lowest states are too close to rank with confidence.", "The gap depends on the order: in r²SCAN+rVV10 and on the same k-points, another state, with a net moment of 1.0 μB per formula unit, has a gap that is 0.08 eV narrower."]}, "run_times": {"this_property": ["HSE06 single point with band energies (70 atoms, 12 k-points, bands at 7 k-points, spin-polarised): 54 s on 32 vCPUs (AMD EPYC)."]}}